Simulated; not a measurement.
{"formula": "PrNiGa", "space_group": "Pnma", "property": "orbital make-up of the electronic states", "method": {"name": "r²SCAN, with Löwdin's projections of the states", "program": "our DFT code", "known_error": "In our tests on 61 crystals, our DFT code and VASP agreed within 0.05 eV on a centre and 1 point on a share nine times in ten, but another choice of orbitals often changes a share by 10 to 60% of itself, and typically moves a centre by 0.1 eV, or by 0.3 for an early metal's d and 0.7 for a metal's p."}, "notes": ["Our DFT code projects the states on free atoms' orbitals, made orthogonal by Löwdin's method, and our own script averages over energy, so counts and shares are approximate.", "A shell's centre is the mean energy of the middle 80% of its filled states, over all its element's atoms, and its marks are the means around their 10% and 90% points. Its count includes its share of the bonds, so a formally empty shell has one too.", "Energies are from the Fermi level, and states are counted down to −12 eV, or −17 for Pr 5d, Ga 4s and Ga 4p. A shell may have gaps between its marks, so its centre is a mean and needn't be a level. Weight in a distant band can pull a mark far out, and the centre too.", "Densities of states are of both spins, and are converged to about 5%, except beside narrow peaks and in dips. Those at the Fermi level are averaged over about 0.1 eV, so beside a steep edge they take in its tail.", "The rest of the states lies in shells that aren't named, such as most elements' outer s, or in no orbital, as between the atoms. Most metals' empty p shells aren't projected on, so their neighbours' counts and shares take in part of that weight.", "The d shell of Pr is wide enough to take in part of the neighbours' states, so its weight in the filled states and at the Fermi level can be too high.", "The remaining notes are on the crystal's structure and ground state.", "Pr is calculated as trivalent, with its 4f electrons held in the core, so their moment and levels are left out. Its PAW file is pslibrary's, regenerated with an added f projector that was set by agreement with VASP."], "values": {"filled_shells": {"Pr 5d": {"electrons_per_atom": 2.4, "centre_eV": -2.2, "lower_mark_eV": -5.9, "upper_mark_eV": -0.3}, "Ni 3d": {"electrons_per_atom": 8.8, "centre_eV": -1.82, "lower_mark_eV": -2.6, "upper_mark_eV": -1.0}, "Ga 4s": {"electrons_per_atom": 1.2, "centre_eV": -6.54, "lower_mark_eV": -7.6, "upper_mark_eV": -3.4}, "Ga 4p": {"electrons_per_atom": 2.2, "centre_eV": -2.25, "lower_mark_eV": -4.1, "upper_mark_eV": -0.4}}, "states_at_the_fermi_level_per_eV_per_atom": 0.64, "mean_states_per_eV_per_atom_in_ranges_from_the_fermi_level": {"−1.5 to 0 eV": 0.87, "−0.3 to 0 eV": 0.71, "0 to 0.3 eV": 0.64, "0 to 1.5 eV": 0.5}, "shares_at_the_fermi_level_percent": {"Pr 5d": 35, "Ni 3d": 30, "Ga 4p": 27, "Ga 4s": 1, "the rest": 7}, "states_at_the_fermi_level_per_eV_per_atom_of_its_element": {"Pr 5d": 0.67, "Ni 3d": 0.57, "Ga 4s": 0.024, "Ga 4p": 0.52}}, "structure": {"cell": {"a": 7.433, "b": 4.567, "c": 6.8}, "sites": [["Pr", "4c", 0.0329, 0.25, 0.1816], ["Ni", "4c", 0.3513, 0.25, 0.9227], ["Ga", "4c", 0.1828, 0.25, 0.6094]], "relaxed_in": "r²SCAN", "starting_structure": "a calculated one from the Materials Project"}, "ground_state": {"method": "r²SCAN", "program": "our DFT code", "energy_above_hull_meV_per_atom": 14, "magnetic_order_without_4f_moments": "none"}, "notes_on_the_results": {"notes": ["Within 1.5 eV of the Fermi level the density of states, per eV and atom and averaged over about 0.1 eV, is highest (2.48) at the lower end of that range. Within 1.5 eV of the Fermi level it is lowest (0.28) at +1.15 eV.", "The remaining notes are on the crystal's structure and ground state.", "The crystal lies 14 meV per atom above another structure of this formula, one built by analogy with a form of LaNiGa, in space group P2_1/c."]}, "run_times": {"this_property": ["Our DFT code, r²SCAN single point with density of states (12 atoms, 240 k-points, 1,350-point k-mesh for the density of states): 43 s on 16 vCPUs (AMD EPYC)."]}}